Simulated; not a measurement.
{"formula": "TiPtGa", "space_group": "P6_3/mmc", "property": "electric field gradients and quadrupole couplings", "method": {"name": "r²SCAN", "program": "dft", "known_error": "These runs use the DFT code's usual PAW data, as the ground state did."}, "notes": ["The gradients are for atoms at rest. Vzz is the tensor's principal value of largest size. A coupling is the size of eQVzz/h, for the isotope's tabulated quadrupole moment Q (Stone, IAEA, INDC(NDS)-0833, 2021).", "Spin–orbit coupling is left out, which can move the gradients at and beside Pt. In our tests it moved some heavy elements' by next to nothing, and Bi's in Bi₂Se₃ by over half.", "We haven't compared a gradient at Pt with measurement, so the known error doesn't cover it.", "The remaining notes are on the crystal's structure and ground state.", "A real form can lie above another if it is made at high pressure or temperature. DFT can also misrank two forms, as r²SCAN puts rutile above anatase, and hcp Co above bcc."], "caution": "Some of these results are doubtful; see the notes after them.", "structure": {"cell": {"a": 4.365, "c": 5.558}, "sites": [["Ti", "2a", 0, 0, 0], ["Pt", "2c", "1/3", "2/3", 0.25], ["Ga", "2d", "1/3", "2/3", 0.75]], "relaxed_in": "r²SCAN", "starting_structure": "a calculated one from the Materials Project"}, "values": {"sites": {"Ti": {"Vzz_1e21_V_per_m2": -3.85, "asymmetry": 0.0, "isotope": "49Ti", "quadrupole_coupling_size_MHz": 23.0, "highest_NQR_line_MHz": 4.93}, "Pt": {"Vzz_1e21_V_per_m2": 26.1, "asymmetry": 0.0, "Vzz_axis": "along c (towards a neighbouring Ga)"}, "Ga": {"Vzz_1e21_V_per_m2": 10.1, "asymmetry": 0.0, "isotope": "69Ga", "quadrupole_coupling_size_MHz": 41.6, "highest_NQR_line_MHz": 20.8}}}, "ground_state": {"method": "r²SCAN", "program": "dft", "energy_above_hull_meV_per_atom": 17, "magnetic_order": "antiferromagnetic"}, "notes_on_the_results": {"notes": ["By Löwdin's projections in the DFT code, Pt's d orbitals hold 8.95 electrons, and dxy + dx²−y² − (dxz + dyz)/2 − dz² is −0.06, with z along the axis of Vzz. These counts move charge from anions to cations, so they compare only between sites with like neighbours, and to about 0.03 electron. A positive imbalance makes Vzz more positive, but uneven p orbitals, which aren't counted, often outweigh it.", "The gradient at Pt is what is left of large parts that cancel.", "At Ti and Ga, a coarser mesh of k-points may change the gradient by up to a quarter, or by 0.04 × 10²¹ V/m² where it is small.", "The gradients are those of the magnetic state, whose order, uneven filling of the orbitals or slight distortion can give a site a gradient or an asymmetry that the structure's symmetry forbids. Where it makes a site's atoms differ, the largest is given. Vzz runs from +25.1 to +26.1 at Pt and from +9.8 to +10.1 at Ga. An NQR line leaves out the hyperfine field of that order, which would split it.", "The remaining notes are on the crystal's structure and ground state.", "The crystal lies 17 meV per atom above another structure of this formula, one built by analogy with a form of HfPtGa, in space group P-62c.", "DFT often gives a metal weak moments that the real one lacks, so this one's may not be real.", "In its magnetic order, a distortion shifts atoms by up to 0.02 Å, which is averaged out in the structure that is given."]}, "run_times": {"this_property": ["r²SCAN single point with electric field gradients (12 atoms, 1,350 k-points, spin-polarised): 4.5 min on 4 vCPUs (Intel Xeon).", "r²SCAN single point with electric field gradients on a coarser k-mesh as a check (12 atoms, 605 k-points, spin-polarised): 2.8 min on 4 vCPUs (Intel Xeon).", "r²SCAN single point (12 atoms, 864 k-points, spin-polarised): 34 s on 16 vCPUs (AMD EPYC).", "Together these used 39 vCPU-minutes."]}}